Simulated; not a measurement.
{"material": "amorphous Si₆₈Mg₂₆B₆ oxynitride with 45% N", "nominal_atomic_percent": {"B": 2.5, "Mg": 10.85, "N": 26.22, "O": 32.04, "Si": 28.38}, "how_its_cells_were_made": "The learned potential PET-MAD-S 1.6 cooled 6 melts of about 101 atoms (starting temperature 3900 to 4300 K) at 110 to 120 K/ps, with its pressure corrected to DFT's, to 45% of their starting temperature, and then to 300 K in a few ps. VASP, in r²SCAN+rVV10 without spin, then relaxed each glass's atoms and volume at 0 K. Springs kept the hot anions from pairing. So fast a quench leaves more disorder than a real glass has, and the composition may really crystallise or unmix.", "cell": "Number 2 of 6. One cell's values scatter about the glass's.", "atoms_in_the_cell": {"B": 2, "Mg": 11, "N": 26, "O": 31, "Si": 28}, "structure": {"method": "A learned potential's quench, last relaxed in r²SCAN+rVV10 by our DFT code.", "cubic_cell_side_angstrom": 10.498, "positions_angstrom": {"B": [[0.7, 7.5, 2.06], [2.49, 10.33, 5.83]], "Mg": [[5.6, 3.02, 9.28], [8.21, 6.96, 3.01], [3.33, 5.62, 4.84], [1.07, 3.47, 2.92], [0.74, 3.37, 9.74], [7.56, 10.38, 4.06], [9.24, 4.59, 5.27], [4.17, 1.24, 7.03], [6.75, 4.77, 0.85], [4.59, 6.59, 2.46], [8.57, 5.01, 9.16]], "N": [[2.18, 9.21, 9.71], [9.06, 0.76, 0.32], [5.72, 3.58, 2.38], [7.66, 0.66, 8.86], [1.0, 8.55, 3.09], [5.87, 6.89, 7.07], [5.65, 10.02, 7.14], [5.35, 5.42, 4.47], [2.2, 10.35, 7.24], [7.92, 0.71, 5.97], [7.05, 2.65, 0.26], [9.38, 4.42, 3.12], [3.25, 2.2, 2.64], [1.77, 7.21, 7.74], [9.54, 6.51, 8.26], [4.42, 8.09, 0.91], [8.69, 8.6, 4.25], [0.46, 4.76, 6.6], [1.32, 1.44, 9.45], [1.79, 7.13, 1.05], [2.28, 3.73, 4.68], [0.75, 4.42, 1.07], [3.42, 5.03, 1.72], [2.43, 2.59, 7.27], [10.0, 6.81, 2.09], [7.95, 6.19, 5.24]], "O": [[5.53, 0.84, 2.13], [3.32, 7.27, 3.77], [7.72, 1.72, 2.85], [2.1, 5.09, 9.52], [6.4, 4.95, 9.14], [8.58, 5.15, 0.58], [9.63, 2.49, 4.89], [6.39, 7.48, 9.62], [2.46, 9.14, 5.24], [4.13, 6.42, 9.01], [6.55, 6.89, 1.75], [6.12, 8.14, 5.06], [9.38, 10.14, 2.58], [3.48, 9.88, 2.97], [3.07, 0.97, 5.19], [9.25, 3.16, 9.21], [4.26, 3.02, 0.14], [8.09, 8.41, 6.99], [10.17, 2.1, 2.48], [7.44, 3.52, 4.5], [6.88, 9.47, 0.69], [10.46, 10.5, 4.93], [10.35, 7.31, 5.86], [1.09, 0.24, 1.3], [10.47, 9.11, 7.95], [3.1, 5.11, 6.88], [10.41, 1.43, 7.13], [8.7, 8.68, 9.72], [5.85, 2.08, 7.58], [4.88, 2.73, 4.81], [3.49, 0.45, 0.54]], "Si": [[2.78, 5.95, 8.27], [9.55, 1.1, 5.82], [9.21, 8.14, 8.32], [1.91, 3.9, 6.39], [5.72, 6.36, 8.66], [8.82, 2.85, 3.47], [10.14, 9.34, 3.79], [10.08, 0.73, 1.62], [9.81, 5.19, 1.65], [4.07, 3.5, 1.63], [3.89, 0.66, 2.08], [8.34, 1.97, 9.84], [6.22, 8.56, 6.68], [2.07, 5.43, 0.75], [6.85, 0.76, 7.33], [2.91, 8.17, 0.34], [6.07, 8.05, 0.62], [0.3, 6.35, 7.14], [1.59, 8.9, 8.11], [8.02, 10.07, 10.14], [6.52, 2.12, 1.77], [1.41, 1.37, 7.78], [1.98, 0.31, 10.42], [3.32, 2.41, 4.37], [5.91, 3.84, 4.12], [2.6, 8.69, 3.69], [8.78, 7.62, 5.58], [6.29, 6.45, 5.41]]}}, "density": {"method": "The volume that VASP's r²SCAN+rVV10 gave after the learned potential's quench.", "known_error": "It was 4% from the measured density (root mean square) in 45 oxide glasses and dense films.", "g_per_cm3": 2.78}, "thermal_conductivity": {"method": "Calculated by the harmonic theory of Allen and Feldman, in r²SCAN+rVV10 without spin, by our plane-wave PAW DFT code. That relaxed the cell's atoms again at its volume, to 0.003 eV/Å, and found its force constants by perturbation theory, at 500 eV and Γ. They were interpolated to 4×4×4 wavevectors, with the long-ranged forces of the Born charges. A mode's diffusivity sums its couplings to the others by the heat flux, and we gave that sum's delta function a Gaussian's standard deviation of 1.6 meV, which is four spacings of the lower half of the modes. The modes have Bose–Einstein statistics, and the structure is frozen at every temperature. Anharmonicity, the long free paths of sound waves, any electrons' heat and a film's interfaces are left out.", "known_error": "It usually reads low, and it failed its check on films. For about 55 bulk oxide glasses at room temperature, it gave a median 0.8 of the measured value, and 0.65 to 1.1 for eight in ten. About a quarter of those were measured as diffusivities, which we multiplied by our own heat capacities. For 19 oxide and nitride films the median was 0.8 too, but that range was 0.5 to 1.6, and it predicted the changes between one laboratory's films no better than assuming none. In–Zn and In–Ga–Zn oxides read 0.45 to 0.75, and no oxide of Hf or Zr could be checked. Other temperatures are nearly unchecked, and the cold values can be much lower still, as Si₃N₄'s was at 100 K.", "at_300_k_w_per_m_k": 1.15, "along_x_y_and_z_at_300_k_w_per_m_k": [1.12, 1.24, 1.09], "by_temperature_w_per_m_k": {"100 K": 0.489, "150 K": 0.74, "200 K": 0.921, "250 K": 1.05, "300 K": 1.15, "400 K": 1.28, "500 K": 1.36, "600 K": 1.41}}, "dielectric_response": {"method": "Perturbation theory in r²SCAN+rVV10 by our DFT code, on a shifted 2×2×2 mesh, with the ions' part from the harmonic modes at Γ. One soft mode can dominate that part in a cell.", "known_error": "These weren't themselves checked against measurements. In 356 oxide cells both constants were a median 2% above those of a method in VASP, whose static constant erred by about 25% against measured oxides. That one was 1.6 to 1.8 times too high for five of nine films with much La or Zr, and only 0.4 to 0.6 of the four highest measured constants, those of Nb₂O₅, SrTa₂O₆, LaLuO₃ and a bismuth borate.", "electronic_dielectric_constant": 3.14, "static_dielectric_constant": 7.83, "mean_born_charges_e": {"B": 2.2, "Mg": 2.08, "N": -2.18, "O": -1.9, "Si": 3.15}}, "run_times": ["r²SCAN+rVV10 relaxation, perturbation theory with a field and Allen–Feldman sums in our DFT code (98 atoms): 356 s on 16 vCPUs (AMD EPYC)."]}